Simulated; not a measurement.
{"formula": "La8As3PS4", "space_group": "R-3m", "property": "plasma frequency and Fermi velocity", "method": {"name": "r²SCAN+rVV10", "program": "The DFT code and BoltzTraP2 26.3.1", "known_error": "In our tests on 28 metals, its plasma frequencies missed the measured ones by 13% in the median and were mostly too high, most of all in the magnets Fe and FeSn, at 1.7 and 2.6 times the measured."}, "notes": ["BoltzTraP2 interpolated the bands from 8672 irreducible k-points. The sums over the Fermi surface are at 300 K, without spin–orbit coupling. The plasma frequency is Drude's, unscreened. All electrons are taken to have one mean free path λ, which isn't calculated. Correlations that make electrons heavier are left out."], "structure": {"cell": {"a": 8.518, "c": 20.717}, "sites": [["La", "6c", 0, 0, 0.2507], ["La", "18h", 0.1649, 0.8351, 0.5832], ["As", "9d", 0.5, 0, 0.5], ["P", "3b", 0, 0, 0.5], ["S", "3a", 0, 0, 0], ["S", "9e", 0.5, 0, 0]], "relaxed_in": "r²SCAN+rVV10", "starting_structure": "a calculated one from the Alexandria database"}, "values": {"plasma_frequency_eV": 3.96, "rms_fermi_velocity_1e5_m_per_s": 6.75, "resistivity_times_mean_free_path_1e-16_ohm_m2": 22.0, "lowest_plasma_frequency_eV": 3.86, "highest_plasma_frequency_eV": 4.15, "resistivity_times_mean_free_path_along_best_axis_1e-16_ohm_m2": 20.4, "resistivity_times_mean_free_path_along_worst_axis_1e-16_ohm_m2": 22.9}, "ground_state": {"method": "r²SCAN+rVV10", "program": "dft", "energy_above_hull_meV_per_atom": 4, "magnetic_order": "none"}, "notes_on_the_results": {"notes": ["The plasma frequency is 3.86 eV in the ab plane and 4.15 along c, with a root mean square of 3.96. On their own k-mesh, these sums have 0.36 states per eV and atom at the Fermi level.", "The resistivity times λ is 22.9 × 10⁻¹⁶ Ω m² in the ab plane and 20.4 along c, with a harmonic mean of 22.0."]}, "run_times": {"this_property": ["r²SCAN+rVV10 single point with band energies, 21 runs (16 atoms, 5×5×5 k-mesh): from 14 s (bands at 32 k-points) to 2.6 min (bands at 1,239 k-points) on 16 vCPUs (AMD EPYC), summing to 27 min.", "BoltzTraP2, band interpolation and Boltzmann transport, 6 runs (16 atoms, 6 bands): from 3 s (146 irreducible k-points) to 65 s (3,009 irreducible k-points) on 4 vCPUs (AMD EPYC), summing to 88 s.", "BoltzTraP2, band interpolation and Boltzmann transport (16 atoms, 6 bands, 8,672 irreducible k-points): 5.0 min on 32 vCPUs (AMD EPYC).", "Together these used 10 vCPU-hours."]}}